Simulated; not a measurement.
{"formula": "Cu2O", "space_group": "Pn-3m", "property": "a dopant's or impurity's charge states, levels and formation energy", "of": {"defect": "interstitial Co"}, "series": ["Guests between the atoms in Cu2O (Pn-3m)", "Co between the atoms in different crystals"], "results": {"r²SCAN": {"method": {"name": "r²SCAN supercell at one k-point, searched from several starting structures in PBEsol, with more supplied afterwards, corrected for its size, and set against HSE06's band edges, with the energies of the states that are stable or nearly so from a larger supercell of 120 atoms", "program": "VASP 6.6.1 for the supercells and the alignment of the band edges, and our DFT code for the host's permittivities, gap in HSE06 and competing phases, with our own scripts for the search, the relaxations and the size correction", "known_error": "As it's run here, against 10 measured levels of interstitials (all in Si or Ge), this method was 0.08 eV off on average, or 7% of the gap (18% at worst), where guessing mid-gap is 27% off. Any that it didn't find in the gap (2) count as at its edge. That passed our mark. The tests of the method as it's run here weren't blind: the calculation, and our rules for which values count, were refined after results on those cases had been seen, though nothing was fitted to them. Formation energies were checked only for 8 interstitial 3d metals in Si, and were 0.43 eV (16%) from measured ones on average, and mostly too low.", "formation_energies": "They are VASP's, all lowered by 0.03 eV, which is our DFT code's difference from it on single points at a charge of +1, each with its own elements. That is because VASP's PAW files here are lighter."}, "values": {"host_band_gap_in_HSE06_eV": 2.03, "stable_charges": [1, 0, -1], "transition_levels": [{"charges": "+1/0", "above_valence_band_eV": 1.05, "below_conduction_band_eV": 0.98}, {"charges": "0/-1", "above_valence_band_eV": 1.64, "below_conduction_band_eV": 0.39}], "formation_energy_with_fermi_level_at_valence_band_top_eV": {"+1": 2.5, "0": 3.56, "-1": 5.2}, "formation_energy_with_fermi_level_in_mid_gap_eV": 3.52, "growth_for_these_energies": {"favours_the_defect": "most", "chemical_potentials_from_elements_at_0_K_eV": {"Co": -1.34}, "in_equilibrium_with": ["the phases into which the crystal would decompose, in its place", "elemental Cu", "solid CuO from the Materials Project", "solid CuCoO₂ from the Materials Project"]}, "unpaired_electrons": {"+1": 2, "0": 3, "-1": 2}, "capture_of_a_carrier": {"charge_before": 0, "captures": "hole", "zero_phonon_line_eV": 1.06, "relaxation_energy_eV": null, "mean_phonon_energy_meV": null, "huang_rhys_factor": null, "classical_barrier_to_nonradiative_capture_eV": null, "emission_peak_if_radiative_eV": null, "emission_width_at_300_K_eV": null}}, "bader_charges": {"method": "Bader's partition of r²SCAN's density in our DFT code, on VASP's structures and spins, in units of e. They are usually much smaller than formal charges.", "by_the_cell's_charge": {"+1": {"guest": 0.49, "nearest_neighbours": [{"element": "O", "count": 2, "mean_charge": -1.14, "in_the_perfect_crystal": -1.15}]}, "0": {"guest": 1.06, "nearest_neighbours": [{"element": "O", "count": 3, "mean_charge": -1.16, "in_the_perfect_crystal": -1.15}]}, "−1": {"guest": 0.78, "nearest_neighbours": [{"element": "O", "count": 3, "mean_charge": -1.15, "in_the_perfect_crystal": -1.15}]}}}, "second_code": {"method": "Our DFT code repeated the stable states in r²SCAN as single points on VASP's structures and spins, with its own PAW files and its own energies of the elements. It then searched each for a lower electronic state, with the spin free and the atoms held. The structures, the band edges, any change in a larger supercell and any hydrogen-like estimate are taken from the first calculation, so those aren't checked.", "levels_above_valence_band": {"(+1/0)": {"VASP_eV": 1.05, "dft_eV": 1.11, "difference_as_percent_of_the_gap": 2.7}, "(0/−1)": {"VASP_eV": 1.64, "dft_eV": 1.63, "difference_as_percent_of_the_gap": -0.4}}, "formation_energy_from_the_elements_in_mid_gap": {"VASP_eV": 2.22, "dft_eV": 2.18, "difference_as_percent": -1.5}, "search_by_charge": {"+1": "It found no state more than 0.05 eV lower.", "0": "It found no state more than 0.05 eV lower.", "−1": "It found no state more than 0.05 eV lower."}}}, "HSE06": {"method": {"name": "HSE06 supercell at one k-point, with the atoms relaxed from where r²SCAN left them after a search in PBEsol, and from the structures that were supplied afterwards, and corrected for its size, with r²SCAN's changes of energy in a larger supercell of 120 atoms", "program": "Our DFT code, after the semilocal runs in VASP 6.6.1, with our own scripts for the search, the relaxations and the size correction", "known_error": "As it's run here, against 9 measured levels of interstitials (all in Si or Ge), this method was 0.13 eV off on average, or 12% of the gap (28% at worst), where guessing mid-gap is 26% off. Any that it didn't find in the gap (2) count as at its edge. That missed our pass mark, since it lacked over a fifth of the levels. It gave no value for 1 more. The tests of the method as it's run here weren't blind: the calculation, and our rules for which values count, were refined after results on those cases had been seen, though nothing was fitted to them."}, "values": {"host_band_gap_eV": 2.03, "stable_charges": [1, 0, -1], "transition_levels": [{"charges": "+1/0", "above_valence_band_eV": 1.16, "below_conduction_band_eV": 0.87}, {"charges": "0/-1", "above_valence_band_eV": 1.84, "below_conduction_band_eV": 0.2}], "capture_of_a_carrier": {"charge_before": 0, "captures": "hole", "zero_phonon_line_eV": 1.16, "relaxation_energy_eV": 0.59, "mean_phonon_energy_meV": null, "huang_rhys_factor": null, "classical_barrier_to_nonradiative_capture_eV": null, "emission_peak_if_radiative_eV": 0.57, "emission_width_at_300_K_eV": null}}}, "DD-RSH-CAM": {"method": {"name": "DD-RSH-CAM supercell at one k-point, with the atoms relaxed from where r²SCAN left them after a search in PBEsol, and from the structures that were supplied afterwards, and corrected for its size, with r²SCAN's changes of energy in a larger supercell of 120 atoms", "program": "Our DFT code, after the semilocal runs in VASP 6.6.1, with our own scripts for the search, the relaxations and the size correction", "known_error": "As it's run here, against 9 measured levels of interstitials (all in Si or Ge), this method was 0.23 eV off on average, or 20% of the gap (54% at worst), and mostly too high, where guessing mid-gap is 26% off. Any that it didn't find in the gap (2) count as at its edge. That missed our pass mark, since it lacked over a fifth of the levels. It gave no value for 1 more. The tests of the method as it's run here weren't blind: the calculation, and our rules for which values count, were refined after results on those cases had been seen, though nothing was fitted to them."}, "values": {"host_band_gap_eV": 2.34, "stable_charges": null, "transition_levels": [{"charges": "+1/0", "above_valence_band_eV": null, "below_conduction_band_eV": null}]}}}, "formation_energy_from_the_elements_in_mid_gap": {"about": "The guest comes from its element at 0 K, and any atom that it replaces returns to its own, so no compound limits their chemical potentials. The Fermi level is in the middle of HSE06's gap, and each method has its own lowest charge there. The elements have r²SCAN's structures and magnetic orders in each method, but for weak moments and moves worth under 0.05 eV, and any change that r²SCAN found in a larger supercell is added in each, unless the notes on HSE06 say otherwise. Unless it's noted otherwise, the r²SCAN and rev-vdW-DF2 values are VASP's, shifted by our DFT code's difference from it on single points in r²SCAN. The HSE06 value comes from the same code and supercells as its levels, with no dispersion forces. The rev-vdW-DF2 value comes from single points in VASP on r²SCAN's structures and spins, at each charge within 0.5 eV of the lowest in r²SCAN. HSE06's and rev-vdW-DF2's formation energies haven't been checked against measurements. HSE06's value rests on elemental Co, and a hybrid is poorly suited to a magnetic metal.", "r²SCAN": {"program": "VASP, shifted towards our DFT code", "charge": 1, "energy_eV": 2.18}, "HSE06": {"program": "our DFT code", "charge": 1, "energy_eV": 2.22, "by_charge_with_fermi_level_at_valence_band_top_eV": {"+1": 1.2, "0": 2.37, "−1": 4.2}}, "rev-vdW-DF2": {"program": "VASP, shifted towards our DFT code", "charge": 1, "energy_eV": 2.61}, "agreement": {"on_the_sign": "they agree", "spread_eV": 0.43, "spread_as_percent_of_the_mean_size": 18}}, "explaining_quantities": {"about": "These are for the first supercell, and the charges that came out stable, except those whose energy is only an estimate. Each functional relaxes from the last one's structure, and stops once it's predicted to gain under 8 meV more (16 in r²SCAN, after its first step), so distances may be a few hundredths of an Å off its own minimum, or still the last one's. One k-point can split bonds that should be equal, by as much as 6% for a soft centre in a narrow gap, and so a splitting of that size doesn't show a real distortion. A guest's move off its site may be false too. Orbitals are Kohn–Sham ones at the supercell's one k-point, which misses the band edges, and count from that functional's own valence-band top with no correction for the cell's charge, so they aren't transition levels. The nearest atoms needn't all be bonded.", "host_band_edges_on_r²SCAN's_structure_with_the_mean_potentials_aligned": {"r²SCAN": {"valence_band_top_eV": 0.0, "conduction_band_bottom_eV": 0.79}, "HSE06": {"valence_band_top_eV": -0.82, "conduction_band_bottom_eV": 1.21}}, "host_static_permittivity_in_r²SCAN_principal_values": [9.2, 9.2, 9.2], "r²SCAN": {"moments_and_shares": "within VASP's atomic spheres", "by_charge": {"+1": {"nearest_atoms_Å": {"O": [1.86, 1.86], "Cu": [2.44, 2.44]}, "largest_move_of_a_host_atom_Å": 0.37, "the_cell's_moment_μB": 2, "moment_on_the_guest_μB": 1.72, "highest_filled_orbital": {"eV": -0.01, "percent_on_the_guest": 20}, "lowest_empty_orbital": {"eV": 0.96, "percent_on_the_guest": 4}}, "0": {"no_atom_moved_in_this_functional": true, "nearest_atoms_Å": {"O": [1.9, 1.9, 1.92], "Cu": [2.7]}, "largest_move_of_a_host_atom_Å": 2.64, "the_cell's_moment_μB": 3, "moment_on_the_guest_μB": 2.4, "highest_filled_orbital": {"eV": 0.11, "percent_on_the_guest": 2}, "lowest_empty_orbital": {"eV": 0.83, "percent_on_the_guest": 58}}, "-1": {"no_atom_moved_in_this_functional": true, "nearest_atoms_Å": {"O": [1.89, 1.9, 2.01], "Cu": [2.76]}, "largest_move_of_a_host_atom_Å": 2.62, "the_cell's_moment_μB": 2, "moment_on_the_guest_μB": 1.9, "highest_filled_orbital": {"eV": 0.4, "percent_on_the_guest": 74}, "lowest_empty_orbital": {"eV": 1.06, "percent_on_the_guest": 2}}}}, "HSE06": {"moments_and_shares": "Hirshfeld's and Voronoi's, in our DFT code", "by_charge": {"+1": {"nearest_atoms_Å": {"O": [1.86, 1.86], "Cu": [2.44, 2.44]}, "largest_move_of_a_host_atom_Å": 0.36, "the_cell's_moment_μB": 2, "moment_on_the_guest_μB": 1.85, "highest_filled_orbital": {"eV": 0.17, "percent_on_the_guest": 28}, "lowest_empty_orbital": {"eV": 2.2, "percent_on_the_guest": 4}}, "0": {"nearest_atoms_Å": {"O": [1.91, 1.92, 1.92], "Cu": [2.69]}, "largest_move_of_a_host_atom_Å": 2.66, "the_cell's_moment_μB": 3, "moment_on_the_guest_μB": 2.57, "highest_filled_orbital": {"eV": 0.33, "percent_on_the_guest": 1}, "lowest_empty_orbital": {"eV": 2.08, "percent_on_the_guest": 18}}, "-1": {"nearest_atoms_Å": {"O": [1.91, 1.91, 2.06], "Cu": [2.75]}, "largest_move_of_a_host_atom_Å": 2.67, "the_cell's_moment_μB": 2, "moment_on_the_guest_μB": 1.98, "highest_filled_orbital": {"eV": 0.81, "percent_on_the_guest": 54}, "lowest_empty_orbital": {"eV": 2.22, "percent_on_the_guest": 1}}}}, "DD-RSH-CAM": {"moments_and_shares": "Hirshfeld's and Voronoi's, in our DFT code", "by_charge": {"+3": {"is_settled": false, "nearest_atoms_Å": {"O": [1.91, 1.91], "Cu": [2.44, 2.45]}, "largest_move_of_a_host_atom_Å": 0.4, "the_cell's_moment_μB": 2, "moment_on_the_guest_μB": 2.45, "highest_filled_orbital": {"eV": 1.4, "percent_on_the_guest": 0}, "lowest_empty_orbital": {"eV": 2.95, "percent_on_the_guest": 1}}, "+1": {"is_settled": false, "nearest_atoms_Å": {"O": [1.87, 1.87], "Cu": [2.47, 2.47]}, "largest_move_of_a_host_atom_Å": 0.4, "the_cell's_moment_μB": 2, "moment_on_the_guest_μB": 2.3, "highest_filled_orbital": {"eV": 1.02, "percent_on_the_guest": 31}, "lowest_empty_orbital": {"eV": 3.04, "percent_on_the_guest": 5}}}}}, "structure": {"host": {"relaxed_in": "r²SCAN", "relaxed_by": "our DFT code", "origin_choice": 2, "cell": {"a": 4.247}, "sites": [["Cu", "4b", 0, 0, 0], ["O", "2a", 0.25, 0.25, 0.25]], "starting_structure": "a measured one from the Crystallography Open Database"}, "defect_in_r²SCAN": {"supercell_vectors_Å": [[0.0, -4.247, -8.493], [-8.493, 0.0, 4.247], [-4.247, 8.493, 0.0]], "the_16_nearest_atoms_from_the_guest_by_charge_Å": {"+1": [["O", -1.03, 1.07, 1.11], ["O", 1.07, -1.1, -1.06], ["Cu", 0.09, -0.16, -2.43], ["Cu", -2.43, 0.09, 0.17], ["Cu", 2.44, -0.12, -0.09], ["Cu", -0.09, 2.44, 0.14], ["Cu", 0.11, -2.44, -0.08], ["Cu", -0.05, 0.11, 2.44], ["O", -3.15, -1.09, -1.09], ["O", 3.19, 1.08, 1.12], ["O", -1.05, 1.06, -3.23], ["Cu", -2.08, 2.04, -2.06], ["O", 1.06, 3.26, -1.07], ["O", -1.07, -3.25, 1.1], ["Cu", -2.01, -2.15, -2.07], ["Cu", 2.06, 2.1, -2.09]], "0": [["O", -1.01, -1.35, -0.89], ["O", 1.38, 0.9, 0.95], ["O", -1.37, 0.72, 1.13], ["Cu", -0.24, 1.88, -1.92], ["Cu", -0.98, -0.37, 2.52], ["Cu", -2.08, -0.28, -1.94], ["Cu", 2.07, -0.13, -2.05], ["Cu", 0.35, 1.98, 2.13], ["Cu", 0.12, -2.27, -2.0], ["Cu", 2.19, -0.23, 2.15], ["Cu", 2.43, 1.96, -0.1], ["Cu", 2.05, -2.38, 0.12], ["Cu", -2.14, -2.34, 0.18], ["O", -1.37, 2.82, -0.82], ["Cu", -2.78, 1.79, 0.11], ["O", 0.94, 0.99, -3.02]], "-1": [["O", -1.15, -1.22, -0.87], ["O", 1.23, 1.08, 0.96], ["O", -1.47, 0.82, 1.11], ["Cu", -1.11, -0.24, 2.51], ["Cu", 1.93, 0.03, -2.04], ["Cu", -0.38, 2.03, -1.92], ["Cu", 1.85, -2.17, 0.13], ["Cu", -2.21, -0.11, -1.9], ["Cu", -0.02, -2.12, -2.0], ["Cu", 2.01, -0.11, 2.11], ["Cu", 0.16, 2.12, 2.12], ["Cu", 2.29, 2.11, -0.12], ["Cu", -2.29, -2.18, 0.2], ["O", 2.92, -1.18, -1.01], ["O", 0.82, 1.15, -3.04], ["O", -1.52, 2.98, -0.83]]}}}, "notes": {"on all the methods": ["Charges from +3 to −1 were calculated, in a supercell of 54 atoms whose images lie 9.5 Å apart. There, at one mean-value k-point, away from Γ, VASP relaxed 36 defect structures with PBEsol, and then, with r²SCAN, the best at each charge that the defect held. A relaxation stops, often at its first step in the second functional, once it is predicted to gain under 4 meV more in the first or 8 meV in the second (16 after its first step), and that gain is counted. One that runs out of steps may have up to 50 meV left. The size correction (after Kumagai and Oba) uses a static permittivity of 9.2. Of the structures in PBEsol, 12 began from random places, at a charge of +1. Where PBEsol left other forms near the best there, the lowest few were relaxed in r²SCAN too. That stage found no clearly lower state that is counted. After all that, two more structures were supplied, since other runs of ours suggested a lower state or a further stable charge. At 0 and −1 there were two that we had reached by relaxations, at this charge or others, from a structure that our searches by DFT had found for another guest in this crystal. Each was relaxed in r²SCAN in the first supercell and, if it was sound there, in the larger one, which decides. That lowered r²SCAN's own state by 1.73 eV at −1. At 0 it gave the only state that the defect holds by itself in r²SCAN. Each form that we had reached so was also tried in PBEsol at any nearby charge where it seemed promising, and only the best were supplied.", "But for what was supplied, only its likeliest places and some random ones were calculated, so a lower one may have been missed.", "A guest that takes a host atom's site, and leaves that atom between the others, can count as this defect too, but the search often misses such forms. The values aren't compared with those of the two as separate defects, which may cost less.", "Only the nearest neighbours are listed, so longer bonds may be left out.", "Every value leaves out spin–orbit coupling, which in r²SCAN narrows the host's gap by 0.09 eV (11%).", "The host was relaxed with its symmetry kept. On a coarser k-mesh that both codes took, VASP's gap with the supercell's PAW files differs from our DFT code's in HSE06 by +0.007 eV (+0.4%), and in DD-RSH-CAM by +0.018 eV (+0.8%).", "DD-RSH-CAM's share of exact exchange comes from the electronic permittivity in r²SCAN, and wasn't made self-consistent. Fitted to the screening in the random-phase approximation on r²SCAN's bands, its inverse range is 1.37 Å⁻¹.", "The search can still miss a lower structure. In 91 settled defects of a random sample, twelve further random starting structures at each charge that they held lowered the least energy at some Fermi level by over 0.1 eV in 11, in r²SCAN's first supercell. The median of those falls was 0.4 eV (17% of the gap), and the largest 1.9 eV. Counting unstable charges too, 27 of 424 states fell by over 0.1 eV. This record's values include no such further random structures.", "To scale any error here, 0.1 eV is 4.9% of this crystal's gap in HSE06. The tests and other runs of ours that the methods' notes cite mostly used earlier builds of the programs."], "on r²SCAN": ["Aligned by the mean electrostatic potential, HSE06's valence-band top lies 0.82 eV below r²SCAN's, and its conduction-band bottom 0.42 eV above r²SCAN's, whose gap is 0.79 eV with the supercell's settings. Unless it is said below, a deep level stays put while those edges move, so its depth changes by that edge's shift.", "With r²SCAN, VASP also relaxed the states that are stable or nearly so in a larger supercell, of 120 atoms whose images lie 12.7 Å apart, and corrected them likewise. That changed their energies by −0.01 eV at +1, +0.14 eV at 0 and +0.17 eV at −1. The results include those changes, while the structures and the relaxation that follows a capture are the first cell's. Any other charge takes the change of the nearest one that was repeated. Counting from the valence-band top, the first cell alone gave (+1/0) at 0.91 eV; (0/−1) at 1.61 eV. A still larger cell might move (+1/0) and the formation energy by up to as much again, either way.", "At a charge of +1, with two unpaired electrons and 82% of the atoms' spin on one Co, it has 2 O at 1.86 Å. At a charge of 0, with three unpaired electrons and 81% of the atoms' spin on one Co, it has 3 O at 1.91 Å, and one Cu atom has moved 2.6 Å away from it. At a charge of −1, with two unpaired electrons and 89% of the atoms' spin on one Co, it has 3 O at 1.89 to 2.01 Å, and one Cu atom has moved 2.6 Å away from it.", "These energies put the crystal 34 meV per atom above its competing phases of other formulas, so it is taken as level with them, which narrows the chemical potentials' range or fixes them. From its element at 0 K, whatever else that would form, it costs 1.34 eV less.", "At a charge of 0 the defect can capture a hole from the valence-band top, which frees 1.06 eV. The atoms then rearrange, by 30.9 amu^½ Å in mass-weighted distance. An atom moves by 1.5 Å or more, even to the nearest copy of the final structure. Any error in HSE06's gap passes into these energies. So this capture's relaxation may include a step from one well to another, which one pair of parabolas doesn't describe, and no phonon energy, Huang–Rhys factor, barrier or width is given. With the atoms held, the captured hole's level lies near its band as the supercell's own run has that, which needn't be at the edge from which these energies count. So it may be mixed with that band's states, which would weaken the forces, and the relaxation energy, the phonons' energy, the Huang–Rhys factor, the barrier and any emission aren't settled. This isn't the light of a transition within Co's own d or f shells, which wasn't calculated. In our tests of an earlier version of this method in GaN, emission peaks were 0.15 to 0.9 eV too low, or 4 to 26% of its gap. The guest has a host atom's site at a charge of 0 but not at +1, so the zero-phonon line and any relaxation energy include that rearrangement, which a capture may not bring about.", "Where Co has a partly filled d or f shell, its levels are less sure, since r²SCAN misplaces such a shell.", "No formation energy is given at a charge of +3, where the spin that lay lowest in PBEsol had some of its charge in a band, so that the one that was kept may be an excited state.", "O₂ is taken as no richer than at 1000 K and 1 bar, and all else is at 0 K.", "At a charge of +2, where it isn't stable, the last carriers may be the band's own, which only so small a cell holds near the defect. The level (0/−1) lies inside r²SCAN's own conduction band, and would leave the gap if it moved with that edge to HSE06's.", "The chemical potentials rest on energies at 0 K in r²SCAN, by our DFT code, of the elements, the host and any competing phases, each relaxed within its symmetry and searched for lower magnetic states in small cells. Those phases were picked from lists of known and predicted crystals by earlier calculations and learned potentials' estimates, so one may have been missed. Unmeasured cells that seem to be only the host with a little of the guest weren't counted.", "At a charge of 0 and −1 it has in effect taken one Cu's site in the first supercell, so the atom without a site is the host's."], "on HSE06": ["Our DFT code then relaxed the perfect cell and nine of the defect's structures in HSE06, on the same lattice. The perfect cell's atoms hardly moved. The valence-band top is the perfect cell's highest level, moved by HSE06's step from its k-point to the true top, and the gap of 2.0 eV is HSE06's by our DFT code.", "At each structure's end our DFT code searched for a lower electronic state, with the net spin free. The atoms were held in that search, so it can miss a state that is lower only once they have moved. At a charge of +3 it found a state 1.82 eV lower, with a net moment of 2.0 μB, which isn't counted, since a carrier is in a band or a wide orbital there, which gains too much by exchange with itself in so small a cell.", "Last, this hybrid relaxed the defect straight from each supplied structure. At 0 and −1 that gave the state that counts, whose gain on relaxing is from there.", "With r²SCAN, VASP also relaxed the states that are stable or nearly so in a larger supercell, of 120 atoms whose images lie 12.7 Å apart, and corrected them likewise. That changed their energies by −0.01 eV at +1, +0.14 eV at 0 and +0.17 eV at −1. HSE06 wasn't run in that cell, and its energies at those charges are given the same changes. A still larger cell might move a level by up to as much again, either way. Any other charge takes the change of the nearest one that was repeated.", "As the Fermi level rises through the gap, the defect's charge goes from +1 to 0, then −1. (+1/0) lies 1.16 eV above the valence-band top and 0.87 eV below the conduction-band bottom. (0/−1) lies 1.84 eV above the valence-band top and 0.20 eV below the conduction-band bottom.", "Counting from the valence-band top, the study from r²SCAN's energies, in the same gap, has (+1/0) at 1.06 eV; (0/−1) at 1.64 eV.", "At a charge of +1, with two unpaired electrons and 87% of the atoms' spin on one Co, it has 2 O at 1.86 Å. At a charge of 0, with three unpaired electrons and 85% of the atoms' spin on one Co, it has 3 O at 1.91 Å, and one Cu atom has moved 2.7 Å away from it. At a charge of −1, with two unpaired electrons and 89% of the atoms' spin on one Co, it has 3 O at 1.91 to 2.06 Å, and one Cu atom has moved 2.7 Å away from it.", "The defect's own relaxation in HSE06 gained 0.08 eV at +3, 0.03 eV at +2, 0.02 eV at +1, 0.12 eV at 0 and 0.14 eV at −1.", "At a charge of 0 the defect can capture a hole from the valence-band top, which frees 1.16 eV. The atoms then rearrange, by 30.7 amu^½ Å in mass-weighted distance, and give 0.59 eV to phonons, so the emission peaks at 0.57 eV. An atom moves by 1.5 Å or more, even to the nearest copy of the final structure. Any error in HSE06's gap passes into these energies. So this capture's relaxation may include a step from one well to another, which one pair of parabolas doesn't describe, and no phonon energy, Huang–Rhys factor, barrier or width is given. This isn't the light of a transition within Co's own d or f shells, which wasn't calculated. This hybrid's light, as it's calculated here, wasn't checked against measurement. The guest has a host atom's site at a charge of 0 but not at +1, so the zero-phonon line and any relaxation energy include that rearrangement, which a capture may not bring about.", "Where Co has a partly filled d or f shell, its levels are less sure, since its starting structures and spins come mostly from semilocal functionals, and a hybrid too can misplace such a shell.", "At a charge of 0 and −1 it has in effect taken one Cu's site in the first supercell, so the atom without a site is the host's."], "on DD-RSH-CAM": ["Our DFT code then relaxed the perfect cell and nine of the defect's structures in DD-RSH-CAM, on the same lattice. The perfect cell's atoms hardly moved. The valence-band top is the perfect cell's highest level, moved by DD-RSH-CAM's step from its k-point to the true top, and the gap of 2.3 eV is DD-RSH-CAM's by our DFT code. DD-RSH-CAM's share of exact exchange falls from 100% at short range to 12% at long range, which is the inverse of the crystal's electronic permittivity, and is half way between at 0.3 Å. In our tests DD-RSH-CAM gives Cu₂O its measured gap, but makes those of CuCl, CuBr and CuI 0.5 to 0.8 eV too wide.", "A charge of +3 isn't counted, since its last carriers may belong to the host, and stay near the defect only in so small a cell. But it may be a real state of the defect.", "At each structure's end our DFT code searched for a lower electronic state, with the net spin held, since that search didn't finish in the perfect cell. The atoms were held in that search, so it can miss a state that is lower only once they have moved. For the states that count it found none more than 0.03 eV lower.", "Last, this hybrid relaxed the defect straight from each supplied structure. At 0 and −1 that came to no usable end.", "With r²SCAN, VASP also relaxed the states that are stable or nearly so in a larger supercell, of 120 atoms whose images lie 12.7 Å apart, and corrected them likewise. That changed their energies by −0.01 eV at +1, +0.14 eV at 0 and +0.17 eV at −1. DD-RSH-CAM wasn't run in that cell, and its energies at those charges are given the same changes. A still larger cell might move a level by up to as much again, either way. Any other charge takes the change of the nearest one that was repeated. But the hybrid's state takes −0.01 eV at 0 and −0.01 eV at −1 instead, which is r²SCAN's change for another of its structures or spins.", "As the Fermi level rises through the gap, the defect's charge seems to go from +3 to +1, then 0. (+3/+1) isn't settled, and came out 1.47 eV above the valence-band top and 0.87 eV below the conduction-band bottom. It takes more than one electron at once (negative U), and there the charge +2 lies 0.38 eV higher. (+1/0) isn't settled: at a charge of 0, a further electron may well be held like the one before it, but this method can't show by how much. It isn't known whether the defect can turn negative.", "Counting from the valence-band top, the study from r²SCAN's energies, in HSE06's gap of 2.0 eV, has (+1/0) at 1.06 eV; (0/−1) at 1.64 eV. That puts (+1/0) 0.98 eV and (0/−1) 0.39 eV below HSE06's conduction-band bottom.", "At a charge of +3, with two unpaired electrons, it has 2 O at 1.91 Å. At a charge of +1, with two unpaired electrons, it has 2 O at 1.87 Å.", "The defect's own relaxation in DD-RSH-CAM gained 0.23 eV at +3, 0.12 eV at +2, 0.09 eV at +1, 0.15 eV at 0 and 0.22 eV at −1.", "The following capture's numbers are only for information, and aren't settled, since one of its two states isn't counted as stable. At a charge of +2 the defect can capture an electron from the conduction-band bottom, which frees 1.26 eV. The atoms then move, by 1.4 amu^½ Å in mass-weighted distance, and give 0.10 eV to phonons, so the emission peaks at 1.15 eV. Of that relaxation, 0.06 eV is the correction for the cell's size, mostly for the ions' polarisation beyond it. The motion and its forces are only those within the cell. They relax too little within the cell for the phonons' energy to be told from noise, but by a classical estimate the band is 0.17 eV wide at half its height at 300 K. As it came, that energy is 46 meV, for a Huang–Rhys factor of 2.3, which is only for information. The two states' parabolas cross 3.2 eV up, which is the classical barrier to capture without light. Any error in DD-RSH-CAM's gap passes into these energies. This capture is at the level (+2/+1), 1.08 eV above the valence-band top and 1.26 eV below the conduction-band bottom. That isn't among the levels above, since the state at a charge of +2 misses being stable by 0.38 eV where it comes nearest. In that state, with three unpaired electrons, it has 2 O at 1.91 Å.", "Where Co has a partly filled d or f shell, its levels are less sure, since its starting structures and spins come mostly from semilocal functionals, and a hybrid too can misplace such a shell. ", "These further numbers aren't settled. By DD-RSH-CAM's own states, at +3, +2, +1, 0 and −1, (+1/0) lies 0.00 eV inside the conduction band. The energy of so spread an electron depends on the cell. At its one k-point, the perfect crystal's lowest empty level lies 0.43 eV above the conduction-band bottom, and the electron gains up to 0.25 eV by exchange with itself.", "No charge more positive than +3 was calculated, though it may reach one, so a level may be missing, and the formation energy too high."]}, "run_times": ["HSE06 single point, with a search for lower states, in our DFT code (54 atoms): 450 s on 8 vCPUs (AMD EPYC).", "HSE06 relaxation, with a search for lower states, in our DFT code, 8 runs (54 to 55 atoms): 210 to 6,564 s each on 8 vCPUs (AMD EPYC, Intel Xeon).", "HSE06 band edges of the host in our DFT code (6 atoms): 7 s on 16 vCPUs (AMD EPYC).", "DD-RSH-CAM single point, with a search for lower states, in our DFT code, 2 runs (54 to 55 atoms): 1,352 to 2,666 s each on 8 vCPUs (AMD EPYC).", "DD-RSH-CAM relaxation, with a search for lower states, in our DFT code, 9 runs (54 to 55 atoms): 270 to 7,649 s each on 8 vCPUs (AMD EPYC, Intel Xeon).", "DD-RSH-CAM band edges of the host in our DFT code (6 atoms): 8 s on 16 vCPUs (AMD EPYC).", "HSE06 relaxation, with a search for lower states, in our DFT code, 4 runs (54 to 55 atoms): 26 to 38 s each on one H100.", "HSE06 single point, with a search for lower states, in our DFT code (55 atoms): 22 s on one H100.", "DD-RSH-CAM relaxation, with a search for lower states, in our DFT code, 2 runs (55 atoms): 73 to 76 s each on one H100.", "HSE06 single point of a reference in our DFT code (2 atoms): 372 s on 8 vCPUs (AMD EPYC).", "r²SCAN single point, with a search for lower states, in our DFT code, 4 runs (54 to 55 atoms): 63 to 231 s each on 8 vCPUs (AMD EPYC, AMD EPYC 9755, Intel Xeon).", "r²SCAN single point of a reference in our DFT code (2 atoms): 17 s on 8 vCPUs (AMD EPYC)."]}